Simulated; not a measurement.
{"subject": "Diffusion of one Mo adatom at an A step (with a square microfacet) of Zr(0001)", "series": ["Adatoms at an A step (with a square microfacet) of Zr(0001), in which the adatom changes", "Mo adatoms at an A step (with a square microfacet) of metals' close-packed faces, in which the substrate's metal changes"], "substrate": "The cell has Zr₁₀₈ and one adatom, in 9.55 × 22.64 Å at 90°, and is 26.0 Å high. It was cut from the hcp crystal (a = 3.185 Å in PBEsol, and r²SCAN+rVV10's c/a of 1.589), with close-packed rows along x, and its lowest 54 atoms are held. The slab is the vicinal (1 0 -1 8) face, whose straight steps have no kinks and lie only four or five rows apart. The clean slab was relaxed in each semilocal method, also from one random shake, which found nothing lower by over 0.02 eV. No other reconstruction was tried, whatever the real face does.", "method": {"PBEsol": "Plane-wave PAW in the DFT code, with a cutoff of 420 eV (the middle of a smooth one), 3 × 2 k-points shifted off Γ, Gaussian smearing of 0.15 eV extrapolated to zero, and a dipole correction. Sites and saddles were run without spin, unless a test of each found a lower magnetic state. Each site and saddle is converged to 0.03 eV/Å on DFT's own forces, and each saddle's DFT curvature along its path is negative or nearly zero, unless a doubt says otherwise. Forces had an SCF tolerance of 1e-6 eV an atom, which is looser than the default. Each energy had the default, and the program's search for lower electronic states. In a magnetic slab that search keeps the order of the slab's moments.", "r²SCAN+rVV10": "Converged in the same way at its own lattice constant (+1.5%), with a cutoff of 450 eV. Its points began at PBEsol's, and it had no search of its own for other sites or paths.", "RPBE": "Converged in the same way at its own lattice constant (+2.4%), with a cutoff of 420 eV. Its points began at PBEsol's, and it had no search of its own for other sites or paths.", "search": "The learned potential PET-MAD-S v1.6.0 and then PET-OMAD-S v1.0.0, corrected to this case's 47 PBEsol points, proposed the structures. From 21 unlike places it found 5 sites and traced 4 paths between sites, and 1 exchange with one surface atom, of which DFT followed the lowest if it came within about 0.6 eV of the hops. Every energy here is DFT's, but which sites a saddle joins, and the stability of each point in other directions, rest on that corrected potential.", "left_out": "The energies have no zero-point or thermal part, and no spin–orbit coupling. The cell is neutral, and the surface has no defects but those named."}, "known_errors": ["Against 5 measured barriers along steps, r²SCAN+rVV10's median error is 35% (0.27 eV), and against 10 measured Ehrlich–Schwoebel barriers it is 0.15 eV (120% of their mean size), with 0.68 eV the worst. PBEsol's are 39% and 136%, and RPBE's 30% and 98%. Always guessing the median measured value would err by 18% and 0.05 eV (44%), so both miss our marks. It was noticed afterwards that one measured descent probably counts from a trap at the step's brink. Counted so, r²SCAN+rVV10's median error falls to 0.10 eV (85%), which still misses. Real steps have kinks, at which descent can be easier. On flat faces, mostly of metals, r²SCAN+rVV10's barriers have a median error of 26% against 87 measurements, which misses our mark of 20%.", "Against 26 measured adsorption energies of metal atoms, nearly all on metals, r²SCAN+rVV10's median error is 26% (0.53 eV; always guessing the measured median gives 15%), and it binds too strongly in 21. That misses our mark of 10%.", "A harder search from other starts, begun on another potential, was made for 7 random cases of this sort (1 slower one had not ended, and may do worse). It changed none of 27 barriers by over 0.03 eV, and 1 more had a value in only one of the searches. Rearranged structures are only met by chance, and it met one over 0.1 eV below the usual search's lowest in none of those cases.", "In 4 random cases at steps, one more layer with a finer k-mesh and more vacuum changed barriers by a mean of 0.02 eV (4% of their mean size) and at most 0.05 eV, and adsorption energies by a mean of 0.01 eV (1% or less of their mean size) and at most 0.01 eV. It changed one case's Ehrlich–Schwoebel barriers by more, from +0.09 to -0.06 eV by a hop, and from -0.07 to -0.16 by exchange. Wider terraces weren't tried. "], "meanings": "An adsorption energy is from the clean slab and the free atom, and is negative where the atom binds. The terrace's hop runs along the step, between the first and second rows behind the edge's own. A barrier for descending counts from the lowest site at the brink, or from the terrace's if the brink has none. An Ehrlich–Schwoebel barrier is the descent's saddle less that of the terrace's hop. In an exchange the adatom takes the place of an atom of the edge, and pushes it out to the step's foot. Exchange on the terrace and along the foot isn't covered, though on some (100) faces it is the terrace's easier move.", "doubts": ["Some of these results are doubtful; see the notes after them."], "energies_eV": {"barrier for hopping along the step's foot": {"PBEsol": 0.818, "r²SCAN+rVV10": 0.967, "RPBE": 0.861}, "adsorption energy at the step's foot": {"PBEsol": -6.419, "r²SCAN+rVV10": -5.149, "RPBE": -5.058}}, "not_found": ["PBEsol has no barrier for hopping on the terrace, as its search found no stable site or no path for that."], "agreement_between_methods": ["The barrier for hopping along the step's foot spans 0.149 eV among these 3 methods, or 17% of their mean size.", "The adsorption energy at the step's foot spans 1.361 eV among these 3 methods, or 25% of their mean size.", "Of descent by a hop and descent by exchange, the two lie within 0.02 eV in PBEsol, r²SCAN+rVV10 and RPBE.", "They agree on the sign of each energy that more than one of them gives."], "rates_per_second": {"about": "At 25, 100, 250 and 400 °C, for crossing one copy of that saddle from the site that its barrier counts from, by transition-state theory with no tunnelling or recrossing. Every method takes PBEsol's prefactors, which treat the adatom alone, on a held slab, as a quantum harmonic oscillator. The prefactors haven't been checked against measurements, and an error of 0.1 eV in a barrier changes a rate 49-fold at 25 °C and 5.6-fold at 400 °C.", "hopping along the step's foot": {"prefactor": "3.9e12, 3.9e12, 3.9e12, 3.9e12 (from vibrations of 3.5, 3.8 and 4.4 THz at the site, and 3.1 and 5.0 THz across the saddle)", "PBEsol": "5.8e-2, 3.5e1, 5.1e4, 2.9e6", "r²SCAN+rVV10": "1.8e-4, 3.4e-1, 1.9e3, 2.2e5", "RPBE": "1.1e-2, 9.1e0, 2.0e4, 1.4e6", "fastest_over_slowest": "3.3e2, 1.0e2, 27, 13"}, "descending by a hop": {"prefactor": "3.9e12, 3.9e12, 3.9e12, 3.9e12 (assumed to be that for hopping along the step's foot, so these rates may be tenfold off or more)", "note": "The barrier is under 3 kT from 25 °C in PBEsol and r²SCAN+rVV10, and from 100 °C in RPBE. The motion is then no longer by separate hops, and the rate is only a scale.", "PBEsol": "2.3e11, 4.0e11, 7.7e11, 1.1e12", "r²SCAN+rVV10": "6.5e11, 9.3e11, 1.4e12, 1.7e12", "RPBE": "1.6e11, 3.0e11, 6.3e11, 9.4e11", "fastest_over_slowest": "4.1, 3.1, 2.2, 1.9"}, "descending by exchange": {"prefactor": "3.9e12, 3.9e12, 3.9e12, 3.9e12 (assumed to be that for hopping along the step's foot, so these rates may be tenfold off or more)", "note": "The barrier is under 3 kT from 25 °C in PBEsol and r²SCAN+rVV10, and from 100 °C in RPBE. The motion is then no longer by separate hops, and the rate is only a scale.", "PBEsol": "2.3e11, 4.0e11, 7.7e11, 1.1e12", "r²SCAN+rVV10": "6.5e11, 9.3e11, 1.4e12, 1.7e12", "RPBE": "1.6e11, 3.0e11, 6.3e11, 9.4e11", "fastest_over_slowest": "4.1, 3.1, 2.2, 1.9"}}, "sites_and_saddles_in_PBEsol": {"site at the brink": {"nearest_neighbours_A": "1 Zr at 2.37, 2 Zr at 2.56", "distance_beyond_the_edge's_row_A": -1.38, "height_over_the_edge's_row_A": 1.62, "most_displaced_atom_of_the_slab": "Zr, by 0.29 Å", "adatom's_Hirshfeld_moment_muB": 0.0, "change_in_the_work_function_eV": 0.01, "atoms_around_the_adatom_A": "Mo 0.00 0.00 0.00; Zr 0.00 2.00 -1.26; Zr -1.54 -0.78 -1.88; Zr 1.55 -0.78 -1.88; Zr -3.13 1.61 -1.18; Zr 3.13 1.61 -1.18"}, "saddle of the descent by a hop": {"nearest_neighbours_A": "1 Zr at 2.38, 1 Zr at 2.54, 1 Zr at 2.78, 1 Zr at 2.85", "distance_beyond_the_edge's_row_A": -1.01, "height_over_the_edge's_row_A": 1.47, "most_displaced_atom_of_the_slab": "Zr, by 0.63 Å", "adatom's_Hirshfeld_moment_muB": 0.0, "change_in_the_work_function_eV": -0.02, "adatom's_rough_share_of_the_motion_along_the_path": 0.27, "atoms_around_the_adatom_A": "Mo 0.00 0.00 0.00; Zr 0.74 1.94 -1.18; Zr -1.00 -1.24 -1.97; Zr 2.04 -0.98 -1.61; Zr -2.34 1.28 -1.01; Zr -0.69 1.18 -3.77"}, "site at the step's foot": {"nearest_neighbours_A": "4 Zr at 2.56", "distance_beyond_the_edge's_row_A": 2.09, "height_over_the_edge's_row_A": -0.46, "most_displaced_atom_of_the_slab": "Zr, by 0.19 Å", "adatom's_Hirshfeld_moment_muB": 0.0, "change_in_the_work_function_eV": 0.04, "atoms_around_the_adatom_A": "Mo 0.00 0.00 0.00; Zr -1.59 -2.01 0.11; Zr 1.64 0.44 -1.92; Zr -1.64 0.44 -1.92; Zr 1.59 -2.01 0.11; Zr 0.00 -2.16 -2.42; Zr 0.00 3.02 -1.25"}, "saddle along the step's foot": {"nearest_neighbours_A": "1 Zr at 2.47, 2 Zr at 2.69, 1 Zr at 2.72", "distance_beyond_the_edge's_row_A": 3.23, "height_over_the_edge's_row_A": -0.77, "most_displaced_atom_of_the_slab": "Zr, by 0.62 Å", "adatom's_Hirshfeld_moment_muB": 0.0, "change_in_the_work_function_eV": 0.0, "adatom's_rough_share_of_the_motion_along_the_path": 0.81, "atoms_around_the_adatom_A": "Mo 0.00 0.00 0.00; Zr 0.00 -0.80 -2.34; Zr 1.57 1.82 -1.22; Zr -1.57 1.82 -1.22; Zr 0.00 -2.72 -0.13; Zr 2.98 -0.91 -1.61; Zr -2.99 -0.91 -1.61"}}, "clean_surface": {"work_function_eV": {"PBEsol": 3.89, "r²SCAN+rVV10": 3.81, "RPBE": 3.64}, "largest_Hirshfeld_moment_of_an_atom_muB": {"PBEsol": 0.0, "r²SCAN+rVV10": 1.02, "RPBE": 0.37}}, "free_atom": {"moment_muB": {"PBEsol": 6.0, "r²SCAN+rVV10": 6.0, "RPBE": 6.0}}, "notes_on_the_results": {"doubts": ["For the saddle of the descent by a hop, the program warned in RPBE that it couldn't confirm the electronic state as the lowest.", "The clean slab is magnetic in r²SCAN+rVV10 (up to 1.02 μB on an atom) and RPBE (up to 0.37 μB on an atom), but not in PBEsol. That magnetism may be an error of the functional, which its values then carry."]}, "run_times": ["r²SCAN+rVV10 relaxation of a bulk metal in the DFT code (2 atoms): 15 s on 8 vCPUs (AMD EPYC).", "r²SCAN+rVV10 relaxation of a clean slab (108 atoms): 445 s on one H100.", "PBEsol relaxation of a bulk metal in the DFT code (2 atoms): 10 s on 8 vCPUs (AMD EPYC).", "PBEsol relaxation of a clean slab, 2 runs (108 atoms): 20 to 35 s each on one H100.", "search for sites and paths on the learned potential PET-MAD-S v1.6.0 (109 atoms): 1,010 s on 8 vCPUs (Intel Xeon).", "PBEsol single points that steer the search in the DFT code, 9 runs (109 atoms): 17 to 30 s each on one H100.", "search for sites and paths on the learned potential PET-OMAD-S v1.0.0, corrected to the DFT points so far, 4 runs (109 atoms): 210 to 612 s each on 8 vCPUs (AMD EPYC, Intel Xeon).", "PBEsol points that settle a minimum, and its search for lower states, in the DFT code, 4 runs (109 atoms): 47 to 59 s each on one H100.", "PBEsol points that settle a saddle, and its search for lower states, in the DFT code, 3 runs (109 atoms): 58 to 65 s each on one H100.", "PBEsol single point of a clean slab, with the search for lower states, in the DFT code (108 atoms): 33 s on one H100.", "PBEsol states of a free atom in the DFT code (1 atoms): 10 s on 8 vCPUs (AMD EPYC).", "PBEsol single points for the adatom's vibrations in the DFT code, 2 runs (109 atoms): 27 to 28 s each on one H100.", "r²SCAN+rVV10 single point of a clean slab, with the search for lower states, in the DFT code (108 atoms): 83 s on one H100.", "r²SCAN+rVV10 states of a free atom in the DFT code (1 atoms): 25 s on 8 vCPUs (AMD EPYC).", "r²SCAN+rVV10 points that settle a minimum, and its search for lower states, in the DFT code, 2 runs (109 atoms): 115 to 313 s each on one H100.", "r²SCAN+rVV10 points that settle a saddle, and its search for lower states, in the DFT code, 3 runs (109 atoms): 174 to 183 s each on one H100.", "RPBE relaxation of a bulk metal in the DFT code (2 atoms): 9 s on 8 vCPUs (AMD EPYC).", "RPBE relaxation of a clean slab, 2 runs (108 atoms): 68 to 99 s each on one H100.", "RPBE single point of a clean slab, with the search for lower states, in the DFT code (108 atoms): 57 s on one H100.", "RPBE states of a free atom in the DFT code (1 atoms): 9 s on 8 vCPUs (AMD EPYC).", "RPBE points that settle a minimum, and its search for lower states, in the DFT code, 2 runs (109 atoms): 121 to 134 s each on one H100.", "RPBE points that settle a saddle, and its search for lower states, in the DFT code, 3 runs (109 atoms): 121 to 168 s each on one H100."]}